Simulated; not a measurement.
{"formula": "Cd2SnSiAs4", "space_group": "I-4", "property": "band gap under pressure", "method": {"name": "r²SCAN+rVV10, from cells of slightly less and more volume with the shape and atoms relaxed, at 0 K", "program": "dft", "known_error": "In our tests of r²SCAN on nine mostly stiff crystals without moments, the gap's dE/d ln V was on average 1.0 eV from the measured one and its dE/dP 7 meV per GPa, though a soft crystal's error per GPa can be many times that."}, "notes": ["The slopes leave out spin–orbit coupling, which can change them."], "caution": "The crystal's structure or ground state is in some doubt; see the notes after the results.", "values": {"gap_slope_with_pressure_meV_per_GPa": 90.3, "gap_slope_with_log_volume_eV": -5.75, "least_direct_gap_slope_with_log_volume_eV": -5.75, "hydrostatic_bulk_modulus_GPa": 63.7}, "structure": {"cell": {"a": 5.999, "c": 11.454}, "sites": [["Cd", "2a", 0, 0, 0], ["Cd", "2c", 0, 0.5, 0.25], ["Sn", "2b", 0, 0, 0.5], ["Si", "2d", 0, 0.5, 0.75], ["As", "8g", 0.228, 0.2697, 0.6333]], "relaxed_in": "r²SCAN+rVV10", "starting_structure": "a calculated one, made by putting other elements into a structure from the Materials Project or the Crystallography Open Database and relaxing it with the learned potential PET-OMat"}, "ground_state": {"method": "r²SCAN+rVV10", "program": "dft", "energy_above_hull_meV_per_atom": 2, "band_gap_eV": 0.58, "band_gap_with_spin_orbit_eV": 0.51, "magnetic_order": "none"}, "notes_on_the_results": {"notes": ["With 2% less and more volume (steps of 0.02 in ln V), and the shape and atoms relaxed, the pressure changes by +1.33 and −1.22 GPa, which is a bulk modulus of 63.7 GPa. Each 1% of volume changes a by 0.32% and c by 0.36%.", "The r²SCAN+rVV10 gap changes by +116 meV when squeezed and by −114 meV when stretched, so dE/d ln V is −5.75 eV and dE/dP is 90.3 meV per GPa.", "The gap stays direct, so the least direct gap has nearly the same slope.", "The remaining notes are on the crystal's structure and ground state.", "At its size, the gap in r²SCAN+rVV10 is typically 20 to 40% too narrow, by our tests, and can be under half the real one."]}, "run_times": {"this_property": ["r²SCAN+rVV10 relaxation in a fixed cell, 5 runs (8 atoms, 200 k-points): from 11 s (1 step) to 29 s (3 steps) on 16 vCPUs, summing to 88 s.", "r²SCAN+rVV10 single point with band energies, 3 runs (8 atoms, bands at 44 k-points): from 20 s (128 k-points) to 24 s (5×5×5 k-mesh) on 4 vCPUs (AMD EPYC), summing to 65 s.", "Together these used 28 vCPU-minutes."]}}